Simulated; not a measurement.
{"formula": "NbRuRhPd", "space_group": "Pmmm", "property": "orbital make-up of the electronic states", "method": {"name": "r²SCAN, with Löwdin's projections of the states", "program": "our DFT code", "known_error": "In our tests on 61 crystals, our DFT code and VASP agreed within 0.05 eV on a centre and 1 point on a share nine times in ten, but another choice of orbitals often changes a share by 10 to 60% of itself, and typically moves a centre by 0.1 eV, or by 0.3 for an early metal's d and 0.7 for a metal's p."}, "notes": ["Our DFT code projects the states on free atoms' orbitals, made orthogonal by Löwdin's method, and our own script averages over energy, so counts and shares are approximate.", "A shell's centre is the mean energy of the middle 80% of its filled states, over all its element's atoms, and its marks are the means around their 10% and 90% points. Its count includes its share of the bonds, so a formally empty shell has one too.", "Energies are from the Fermi level, and states are counted down to −12 eV, or −17 for Nb 4d. A shell may have gaps between its marks, so its centre is a mean and needn't be a level. Weight in a distant band can pull a mark far out, and the centre too.", "Densities of states are of both spins, and are converged to about 5%, except beside narrow peaks and in dips. Those at the Fermi level are averaged over about 0.1 eV, so beside a steep edge they take in its tail.", "The rest of the states lies in shells that aren't named, such as most elements' outer s, or in no orbital, as between the atoms. Most metals' empty p shells aren't projected on, so their neighbours' counts and shares take in part of that weight."], "structure": {"cell": {"a": 3.776, "b": 3.893, "c": 3.992}, "sites": [["Nb", "1a", 0, 0, 0], ["Ru", "1f", 0.5, 0.5, 0], ["Rh", "1d", 0.5, 0, 0.5], ["Pd", "1g", 0, 0.5, 0.5]], "relaxed_in": "r²SCAN", "starting_structure": "a calculated one from the Alexandria database"}, "values": {"filled_shells": {"Nb 4d": {"electrons_per_atom": 4.0, "centre_eV": -3.13, "lower_mark_eV": -5.4, "upper_mark_eV": -0.8}, "Ru 4d": {"electrons_per_atom": 7.3, "centre_eV": -2.51, "lower_mark_eV": -5.1, "upper_mark_eV": -0.6}, "Rh 4d": {"electrons_per_atom": 8.2, "centre_eV": -3.0, "lower_mark_eV": -5.2, "upper_mark_eV": -1.0}, "Pd 4d": {"electrons_per_atom": 9.1, "centre_eV": -3.97, "lower_mark_eV": -5.5, "upper_mark_eV": -1.7}}, "states_at_the_fermi_level_per_eV_per_atom": 0.67, "mean_states_per_eV_per_atom_in_ranges_from_the_fermi_level": {"−1.5 to 0 eV": 0.95, "−0.3 to 0 eV": 0.7, "0 to 0.3 eV": 0.73, "0 to 1.5 eV": 0.69}, "shares_at_the_fermi_level_percent": {"Ru 4d": 36, "Rh 4d": 30, "Pd 4d": 14, "Nb 4d": 12, "the rest": 9}, "states_at_the_fermi_level_per_eV_per_atom_of_its_element": {"Nb 4d": 0.31, "Ru 4d": 0.96, "Rh 4d": 0.79, "Pd 4d": 0.37}}, "ground_state": {"method": "r²SCAN", "program": "our DFT code", "energy_above_hull_meV_per_atom": 53, "magnetic_order": "none"}, "notes_on_the_results": {"notes": ["Within 1.5 eV of the Fermi level the density of states, per eV and atom and averaged over about 0.1 eV, is highest (1.36) at the upper end of that range. Within 1.5 eV of the Fermi level it is lowest (0.25) at +0.75 eV."]}, "run_times": {"this_property": ["Our DFT code, r²SCAN single point with density of states (4 atoms, 810 k-points, 17×17×17 k-mesh for the density of states): 39 s on 4 vCPUs (AMD EPYC)."]}}